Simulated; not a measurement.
{"formula": "NdNi2As2", "space_group": "P4/nmm", "property": "Bader charges", "method": {"name": "r²SCAN, with Bader's analysis of the density", "program": "our DFT code", "known_error": "In our tests on ten compounds of lanthanides with 4f in the core, our DFT code's charge on the lanthanide was 0.03 to 0.08 e higher than VASP's, and no other element's differed by more."}, "notes": ["Sites are numbered by element in the order of the structure's list, and are given only where an element's atoms differ by 0.05 e or more.", "A Bader charge is not an oxidation state: in a salt it's usually smaller, and in an alloy it also counts how the atoms share the space.", "Our own script averages the atoms' charges, and gives any maximum of the density on a bond between two like atoms of a non-metal or metalloid to those atoms.", "Electrons between the atoms, as in an electride, count as an atom's unless the density has a maximum there.", "The remaining notes are on the crystal's structure and ground state.", "Nd is calculated as trivalent, with its 4f electrons held in the core, so their moment and levels are left out. Its PAW file is pslibrary's, regenerated with an added f projector that was set by agreement with VASP."], "caution": "The crystal's structure or ground state is in some doubt; see the notes after the results.", "structure": {"origin_choice": 2, "cell": {"a": 4.199, "c": 9.373}, "sites": [["Nd", "2c", 0.25, 0.25, 0.2475], ["Ni", "2a", 0.75, 0.25, 0], ["Ni", "2c", 0.25, 0.25, 0.617], ["As", "2b", 0.75, 0.25, 0.5], ["As", "2c", 0.25, 0.25, 0.8717]], "relaxed_in": "r²SCAN", "starting_structure": "a measured one from the Crystallography Open Database"}, "values": {"mean_charges_e": {"Nd": 1.61, "Ni": -0.16, "As": -0.64}, "charges_of_unlike_sites_e": {"Ni1": -0.13, "Ni2": -0.2, "As1": -0.49, "As2": -0.8}, "mean_basin_volumes_Å3": {"Nd": 18.6, "Ni": 13.1, "As": 18.9}}, "ground_state": {"method": "r²SCAN", "program": "our DFT code", "energy_above_hull_meV_per_atom": 0, "magnetic_order_without_4f_moments": "none"}, "notes_on_the_results": {"notes": ["The remaining notes are on the crystal's structure and ground state.", "Learned potentials relaxed some other structures of this formula and put them higher, and DFT didn't calculate them, so one may still be lower."]}, "run_times": {"this_property": ["Our DFT code, r²SCAN single point with Bader charges (10 atoms, 576 k-points): 46 s on 4 vCPUs (AMD EPYC)."]}}